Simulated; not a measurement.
{"formula": "YPS4", "space_group": "P2_1/c", "property": "band gap under pressure", "method": {"name": "r²SCAN+rVV10, from cells of slightly less and more volume with the shape and atoms relaxed, at 0 K", "program": "dft", "known_error": "In our tests of r²SCAN on nine mostly stiff crystals without moments, the gap's dE/d ln V was on average 1.0 eV from the measured one and its dE/dP 7 meV per GPa, though a soft crystal's error per GPa can be many times that."}, "notes": ["Its molecules, chains or layers are only weakly bound to one another, so the modulus, and any slope per GPa, is rough.", "The remaining notes are on the crystal's structure and ground state.", "The gap in r²SCAN+rVV10 is typically 20 to 30% too narrow, by our tests."], "caution": "Some of these results are doubtful; see the notes after them.", "structure": {"cell": {"a": 8.265, "b": 6.468, "c": 12.674, "beta": 122.96}, "sites": [["Y", "4e", 0.063, 0.1798, 0.1662], ["P", "4e", 0.205, 0.2274, 0.4668], ["S", "4e", 0.0811, 0.7388, 0.5903], ["S", "4e", 0.2391, 0.5425, 0.8949], ["S", "4e", 0.2568, 0.0507, 0.8727], ["S", "4e", 0.3775, 0.2474, 0.6541]], "relaxed_in": "r²SCAN+rVV10", "starting_structure": "a calculated one from the Open Quantum Materials Database"}, "values": {"gap_slope_with_pressure_meV_per_GPa": -28.9, "gap_slope_with_log_volume_eV": 0.61, "least_direct_gap_slope_with_log_volume_eV": 0.61, "hydrostatic_bulk_modulus_GPa": 21.1}, "ground_state": {"method": "r²SCAN+rVV10", "program": "dft", "energy_above_hull_meV_per_atom": 11, "band_gap_eV": 2.45, "magnetic_order": "none"}, "notes_on_the_results": {"notes": ["With 2% less and more volume (steps of 0.02 in ln V), and the shape and atoms relaxed, the pressure changes by +0.47 and −0.38 GPa, which is a bulk modulus of 21.1 GPa. Each 1% of volume changes a by 0.50%, b by 0.21% and c by 0.14%, and the angles too.", "The r²SCAN+rVV10 gap changes by −13 meV when squeezed and by +12 meV when stretched, so dE/d ln V is 0.61 eV and dE/dP is −28.9 meV per GPa.", "The gap stays direct, so the least direct gap has nearly the same slope.", "A slope of under 1 eV in the volume is within the method's error, so even its sign is unsure.", "The remaining notes are on the crystal's structure and ground state.", "The crystal lies 11 meV per atom above another structure of this formula, a measured one (COD 1536859) in space group I4_1/acd."]}, "run_times": {"this_property": ["r²SCAN+rVV10 relaxation in a fixed cell, 9 runs (24 atoms, 72 k-points): from 12 s (1 step) to 35 s (6 steps) on 16 vCPUs, summing to 3.4 min.", "r²SCAN+rVV10 single point with band energies, 3 runs (24 atoms, 18 k-points, bands at 38 k-points): 11 to 20 s each on 16 vCPUs, summing to 43 s.", "Together these used 65 vCPU-minutes."]}}